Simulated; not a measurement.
{"formula": "RbTl4Cl5", "space_group": "Immm", "property": "electric field gradients and quadrupole couplings", "method": {"name": "r²SCAN+rVV10", "program": "dft", "known_error": "In our tests on 74 crystals, 83 quadrupole couplings of various elements lay typically 10% from the measured ones, and within 25% four times in five, though small ones can be far off."}, "notes": ["The gradients are for atoms at rest. Vzz is the tensor's principal value of largest size. A coupling is the size of eQVzz/h, for the isotope's tabulated quadrupole moment Q (Stone, IAEA, INDC(NDS)-0833, 2021). A site's number counts its element's sites in the structure's order.", "Spin–orbit coupling is left out, which can move the gradients at and beside Tl. In our tests it moved some heavy elements' by next to nothing, and Bi's in Bi₂Se₃ by over half.", "We haven't compared a gradient at Tl1 and Tl2 with measurement, so the known error doesn't cover it.", "The remaining notes are on the crystal's structure and ground state.", "Without spin–orbit coupling, the gap in r²SCAN+rVV10 of a halide of Tl or Pb is typically about 10% too narrow.", "With spin–orbit coupling a gap in r²SCAN+rVV10 is usually too narrow, so it needn't be nearer the real one than the gap without."], "caution": "Some of these results are doubtful; see the notes after them.", "structure": {"cell": {"a": 4.528, "b": 6.393, "c": 22.6}, "sites": [["Rb", "2a", 0, 0, 0], ["Tl", "4i", 0, 0, 0.2016], ["Tl", "4i", 0, 0, 0.3995], ["Cl", "2d", 0.5, 0, 0.5], ["Cl", "4j", 0.5, 0, 0.1026], ["Cl", "4j", 0.5, 0, 0.3013]], "relaxed_in": "r²SCAN+rVV10", "starting_structure": "a calculated one from the Alexandria database"}, "values": {"sites": {"Rb": {"Vzz_1e21_V_per_m2": 0.92, "asymmetry": 0.92, "isotope": "87Rb", "quadrupole_coupling_size_MHz": 2.97, "highest_NQR_line_MHz": 1.68}, "Tl1": {"Vzz_1e21_V_per_m2": -0.39, "asymmetry": 0.92}, "Tl2": {"Vzz_1e21_V_per_m2": -0.27, "asymmetry": 0.21}, "Cl1": {"Vzz_1e21_V_per_m2": -2.72, "asymmetry": 0.0, "Vzz_axis": "along b (towards a neighbouring Rb)", "isotope": "35Cl", "quadrupole_coupling_size_MHz": 5.37, "highest_NQR_line_MHz": 2.68}, "Cl2": {"Vzz_1e21_V_per_m2": 1.35, "asymmetry": 0.12, "Vzz_axis": "along b (towards a neighbouring Tl)", "isotope": "35Cl", "quadrupole_coupling_size_MHz": 2.67, "highest_NQR_line_MHz": 1.34}, "Cl3": {"Vzz_1e21_V_per_m2": -0.084, "asymmetry": 0.81, "Vzz_axis": "along c", "isotope": "35Cl", "quadrupole_coupling_size_MHz": 0.166, "highest_NQR_line_MHz": 0.092}}}, "ground_state": {"method": "r²SCAN+rVV10", "program": "dft", "energy_above_hull_meV_per_atom": 32, "magnetic_order": "none"}, "notes_on_the_results": {"notes": ["By Löwdin's projections, Cl1's p orbital along the axis of Vzz holds 1.92 electrons, and the two across it 1.82 each on average; Cl2's p orbital along the axis of Vzz holds 1.82 electrons, and the two across it 1.87 each on average; Cl3's p orbital along the axis of Vzz holds 1.81 electrons, and the two across it 1.81 each on average. These counts move charge from anions to cations, so they compare only between sites with like neighbours, and to about 0.03 electron. In our tests an imbalance of under 0.2 electron followed the gradient poorly.", "Where the asymmetry is near 1, Vzz's sign and axis say little."]}, "run_times": {"this_property": ["r²SCAN+rVV10 single point with electric field gradients (10 atoms, 120 k-points): 16 s on 4 vCPUs (Intel Xeon).", "r²SCAN+rVV10 single point (10 atoms, 120 k-points): 23 s on 4 vCPUs (Intel Xeon).", "Together these used 2.6 vCPU-minutes."]}}